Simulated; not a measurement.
{"formula": "SrTa4O11", "space_group": "P6_322", "property": "core-level binding energy in X-ray photoemission", "of": {"line": "Sr 3d5/2"}, "method": {"name": "HSE06 without the valence electrons' spin–orbit coupling, with a core electron taken out of one atom in a supercell of 96 atoms, and the valence electrons relaxed (ΔSCF)", "program": "dft", "known_error": "In our tests without moments, this calculation in HSE06 put 15 measured lines of elements past Ti too low by 0.4 to 2.8 eV, so only differences between one element's crystals should be set against measurements."}, "notes": ["The hole leaves the supercell charged. The DFT code adds 0.40 eV for its periodic images, with the electrons' permittivity of 4.7 to 5.0 that it gives in r²SCAN.", "Counted from the valence band's top, an energy tells as much of that top as of the atom's charge, and a spectrum that is counted from the Fermi level would lie higher.", "The energies are the calculation's own, with no measured line to set their scale. In the supercell, the DFT code's search for a lower state of the electrons was off. Satellites, vibrations and surfaces are left out.", "The remaining notes are on the crystal's structure and ground state.", "In a wide-gap oxide of Ti, V, Nb, Ta, Mo or W, the gap in r²SCAN is typically 0 to 15% below the measured edge of absorption, by our tests.", "With spin–orbit coupling a gap in r²SCAN is usually too narrow, so it needn't be nearer the real one than the gap without."], "structure": {"cell": {"a": 6.263, "c": 12.356}, "sites": [["Sr", "2c", "1/3", "2/3", 0.25], ["Ta", "2d", "1/3", "2/3", 0.75], ["Ta", "6g", 0.6433, 0, 0], ["O", "4f", "1/3", "2/3", 0.0342], ["O", "6g", 0.2448, 0, 0], ["O", "12i", 0.0624, 0.4343, 0.6542]], "relaxed_in": "r²SCAN", "starting_structure": "a measured one from the Crystallography Open Database"}, "values": {"binding_energy_from_the_valence_band_top_eV": 128.7, "counted_from": "the valence band's top"}, "ground_state": {"method": "r²SCAN", "program": "dft", "energy_above_hull_meV_per_atom": 0, "magnetic_order": "none"}, "notes_on_the_results": {"notes": ["The same calculation in plain r²SCAN gives 130.79 eV. Part of that difference is the core's own, and alike in all of the element's crystals."]}, "run_times": {"this_property": ["HSE06 single point (32 atoms, 24 k-points): 64 s on 16 vCPUs (AMD EPYC).", "r²SCAN DFPT permittivity and Born charges with their ground state (32 atoms, 32 k-points, 32-point k-mesh for the field's response in a reduced basis): 1.9 min on 16 vCPUs (AMD EPYC).", "pydefect, image-charge correction: 2 s on 4 vCPUs (AMD EPYC).", "HSE06 ΔSCF core-level binding energy from a ground state and a spin-polarised core-hole run (96 atoms, 2×2×2 k-mesh): 49 min on 32 vCPUs (Intel Xeon).", "r²SCAN single point (32 atoms, 24 k-points): 20 s on 4 vCPUs (Intel Xeon).", "r²SCAN ΔSCF core-level binding energy from a ground state and a spin-polarised core-hole run (96 atoms, 2×2×2 k-mesh): 50 s on 16 vCPUs (AMD EPYC).", "Together these used 27 vCPU-hours."]}}